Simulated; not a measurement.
{"formula": "Ba4SrAu2O8", "space_group": "I4/mmm", "property": "infrared spectrum", "method": {"name": "r²SCAN, from the harmonic vibrations at Γ and the Born charges", "program": "dft", "known_error": "In our tests of r²SCAN on 200 measured infrared and Raman lines of 41 crystals, half of the frequencies were within 1.6% and nine in ten within 7%, soft ones worst, but no intensity was compared with a measurement."}, "notes": ["Only a few kinds of bond are examined in naming a mode's motion, so it may also stretch others.", "The lines are at their harmonic, transverse frequencies. Stability away from Γ wasn't calculated. Intensities are areas, averaged over directions and for a mole of the formula as it's written. A relative one has the largest as 100, and is null where symmetry forbids the line. Brackets give the direction of the field that is absorbed. Only the main shares of the kinetic energy are given.", "The values leave out spin–orbit coupling.", "The remaining notes are on the crystal's structure and ground state.", "In our tests on compounds of Rh, Ir, Pd, Pt or Au with oxygen or a halogen, the gap in r²SCAN was typically 30 to 50% narrower than HSE06's, which may itself be too wide."], "structure": {"cell": {"a": 8.555, "c": 6.987}, "sites": [["Ba", "8h", 0.2773, 0.2773, 0], ["Sr", "2a", 0, 0, 0], ["Au", "4d", 0, 0.5, 0.25], ["O", "16n", 0, 0.2614, 0.231]], "relaxed_in": "r²SCAN", "starting_structure": "a calculated one, made by putting other elements into a structure from the Materials Project or the Crystallography Open Database and relaxing it with the learned potential PET-OMat"}, "values": {"infrared_active_lines": 10, "strongest_line_cm-1": 475, "its_intensity_km_per_mol": 3267, "total_intensity_km_per_mol": 7980, "highest_polar_longitudinal_frequency_cm-1": 563, "lines": [{"frequency_cm-1": 48, "symmetry": "A2u (∥ c)", "relative_intensity": 3, "raman_active": false, "kinetic_energy": "Sr 92%"}, {"frequency_cm-1": 61, "symmetry": "Eu (⊥ c)", "relative_intensity": 11, "raman_active": false, "kinetic_energy": "Sr 50%, Ba 31%, Au 16%"}, {"frequency_cm-1": 66, "symmetry": "B1u", "relative_intensity": null, "raman_active": false, "kinetic_energy": "Ba 98%"}, {"frequency_cm-1": 71, "symmetry": "B1g", "relative_intensity": null, "raman_active": true, "kinetic_energy": "Au 63%, Ba 32%", "motion": "shifts AuO₄ groups"}, {"frequency_cm-1": 77, "symmetry": "A2g", "relative_intensity": null, "raman_active": false, "kinetic_energy": "Ba 99%"}, {"frequency_cm-1": 90, "symmetry": "B2g", "relative_intensity": null, "raman_active": true, "kinetic_energy": "Ba 100%"}, {"frequency_cm-1": 100, "symmetry": "Eg", "relative_intensity": null, "raman_active": true, "kinetic_energy": "Au 76%", "motion": "shifts AuO₄ groups"}, {"frequency_cm-1": 102, "symmetry": "A2u (∥ c)", "relative_intensity": 8, "raman_active": false, "kinetic_energy": "Au 51%, Ba 47%"}, {"frequency_cm-1": 119, "symmetry": "A1g", "relative_intensity": null, "raman_active": true, "kinetic_energy": "Ba 99%"}, {"frequency_cm-1": 126, "symmetry": "B1g", "relative_intensity": null, "raman_active": true, "kinetic_energy": "Ba 68%, Au 32%"}, {"frequency_cm-1": 129, "symmetry": "Eu (⊥ c)", "relative_intensity": 18, "raman_active": false, "kinetic_energy": "Ba 57%, Au 30%"}, {"frequency_cm-1": 141, "symmetry": "Eg", "relative_intensity": null, "raman_active": true, "kinetic_energy": "Ba 81%"}, {"frequency_cm-1": 143, "symmetry": "Eu (⊥ c)", "relative_intensity": 11, "raman_active": false, "kinetic_energy": "Ba 63%, Sr 34%"}, {"frequency_cm-1": 224, "symmetry": "Eg", "relative_intensity": null, "raman_active": true, "kinetic_energy": "O 92%", "motion": "turns AuO₄ groups"}, {"frequency_cm-1": 244, "symmetry": "A2g", "relative_intensity": null, "raman_active": false, "kinetic_energy": "O 99%", "motion": "turns AuO₄ groups"}, {"frequency_cm-1": 247, "symmetry": "B2u", "relative_intensity": null, "raman_active": false, "kinetic_energy": "O 100%", "motion": "bends AuO₄ groups"}, {"frequency_cm-1": 271, "symmetry": "A2u (∥ c)", "relative_intensity": 48, "raman_active": false, "kinetic_energy": "O 86%", "motion": "bends AuO₄ groups"}, {"frequency_cm-1": 273, "symmetry": "B1u", "relative_intensity": null, "raman_active": false, "kinetic_energy": "O 98%", "motion": "turns AuO₄ groups"}, {"frequency_cm-1": 316, "symmetry": "Eg", "relative_intensity": null, "raman_active": true, "kinetic_energy": "O 97%", "motion": "bends AuO₄ groups"}, {"frequency_cm-1": 318, "symmetry": "B1g", "relative_intensity": null, "raman_active": true, "kinetic_energy": "O 94%", "motion": "bends AuO₄ groups"}, {"frequency_cm-1": 320, "symmetry": "A1g", "relative_intensity": null, "raman_active": true, "kinetic_energy": "O 99%", "motion": "bends AuO₄ groups"}, {"frequency_cm-1": 322, "symmetry": "Eu (⊥ c)", "relative_intensity": 42, "raman_active": false, "kinetic_energy": "O 95%", "motion": "bends AuO₄ groups"}, {"frequency_cm-1": 334, "symmetry": "Eu (⊥ c)", "relative_intensity": 4, "raman_active": false, "kinetic_energy": "O 97%", "motion": "turns AuO₄ groups"}, {"frequency_cm-1": 335, "symmetry": "A1u", "relative_intensity": null, "raman_active": false, "kinetic_energy": "O 100%", "motion": "bends AuO₄ groups"}, {"frequency_cm-1": 430, "symmetry": "B2g", "relative_intensity": null, "raman_active": true, "kinetic_energy": "O 100%", "motion": "bends AuO₄ groups"}, {"frequency_cm-1": 468, "symmetry": "Eg", "relative_intensity": null, "raman_active": true, "kinetic_energy": "O 85%", "motion": "stretches Au–O antisymmetrically"}, {"frequency_cm-1": 472, "symmetry": "B1g", "relative_intensity": null, "raman_active": true, "kinetic_energy": "O 100%", "motion": "stretches Au–O antisymmetrically"}, {"frequency_cm-1": 475, "symmetry": "Eu (⊥ c)", "relative_intensity": 100, "raman_active": false, "kinetic_energy": "O 84%", "motion": "stretches Au–O antisymmetrically"}, {"frequency_cm-1": 501, "symmetry": "A2u (∥ c)", "relative_intensity": 0, "raman_active": false, "kinetic_energy": "O 100%", "motion": "stretches Au–O antisymmetrically"}, {"frequency_cm-1": 507, "symmetry": "B2u", "relative_intensity": null, "raman_active": false, "kinetic_energy": "O 100%", "motion": "stretches Au–O symmetrically"}, {"frequency_cm-1": 549, "symmetry": "A1g", "relative_intensity": null, "raman_active": true, "kinetic_energy": "O 100%", "motion": "stretches Au–O symmetrically"}]}, "ground_state": {"method": "r²SCAN", "program": "dft", "energy_above_hull_meV_per_atom": 37, "magnetic_order": "none"}, "notes_on_the_results": {"notes": ["By symmetry, the optical modes are 3A1g + 4B1g + 2B2g + 5Eg, seen in Raman spectra alone; 4A2u + 6Eu, seen in infrared spectra alone; and A1u + 2A2g + 2B1u + 2B2u, seen in neither.", "The Born charges, as means over directions and each element's atoms, are 2.78 for Ba, 3.15 for Sr, 1.32 for Au and −2.12 for O. A line's dipole needn't follow from the mean Born charges, since their principal values run from 1.55 to 3.65 for Ba, from −0.36 to 2.16 for Au and from −2.72 to −1.78 for O."]}, "run_times": {"this_property": ["r²SCAN DFPT Γ-point phonons, permittivity and Born charges with their ground state (15 atoms, 4×4×4 k-mesh, further k-points of its own for the field's response): 70 s on 16 vCPUs (Intel Xeon)."]}}